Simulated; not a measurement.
{"formula": "Ca3Ce2NpN6", "space_group": "C2/m", "property": "magnetic ground state among collinear orders", "method": {"name": "r²SCAN", "program": "dft", "known_error": "On compounds of Ce, Yb and the actinides in our tests, it told rightly whether a magnet has a net moment or is an antiferromagnet in 29 of 41, and gave moments to 30 of 43 that have no magnetic order."}, "notes": ["The moments are spins alone, and a site's is that within a sphere whose radius is about 0.4 of its atom's shortest bond.", "A label such as N1 counts that element's sites, in the structure's order.", "The values with spin–orbit coupling rest on a further run, with no atom moved and the spins started along c. All the others leave it out. A small change in an actinide's spin doesn't show that the coupling matters little.", "A partly filled 5f shell has several states in r²SCAN, and a calculation can end in one that is up to 0.1 eV per atom above the lowest, with another gap and another ranking of the magnetic orders.", "The moments on neptunium are the spins alone, without the orbital moment, which opposes the spin and is usually as large or larger. The real moments on neptunium, and their order, may be quite different, or they may vanish.", "r²SCAN puts the filled 5f levels of neptunium too high and the empty ones too low, so the real gap may be much wider than r²SCAN's."], "caution": "Some of these results are doubtful; see the notes after them.", "structure": {"cell": {"a": 6.155, "b": 10.661, "c": 6.053, "beta": 109.81}, "sites": [["Ca", "2a", 0, 0, 0], ["Ca", "4g", 0, 0.3334, 0], ["Ce", "4h", 0, 0.1667, 0.5], ["Np", "2d", 0, 0.5, 0.5], ["N", "4i", 0.2455, 0, 0.7202], ["N", "8j", 0.2378, 0.336, 0.7212]], "relaxed_in": "r²SCAN", "starting_structure": "a calculated one from the Alexandria database"}, "values": {"magnetic_order": "ferromagnetic", "kind_of_order_is_decided_in_this_method": false, "net_moment_μB_per_formula_unit": 3.0, "magnetisation_T": 0.19, "site_moments_μB": {"Ce": 0.09, "Np": 2.58, "N1": -0.04, "N2": -0.04}, "with_spin_orbit": {"sizes_of_spin_moments_μB": {"Np": 2.4}, "net_spin_moment_μB_per_formula_unit": 2.83}, "without_it_on_the_same_k_points": {"sizes_of_spin_moments_μB": {"Np": 2.58}, "net_spin_moment_μB_per_formula_unit": 3.0}, "list_of_orders": [{"order": "parallel spins", "energy_meV_per_magnetic_atom": 0}, {"order": "spins opposed in all of the Np–Np pairs at 6.05 Å, none at 6.15 Å and all at 7.02 Å", "energy_meV_per_magnetic_atom": 1.6}, {"order": "spins opposed in half of the Np–Np pairs at 6.05 Å, 2/3 at 6.15 Å and half at 7.02 Å", "energy_meV_per_magnetic_atom": 1.8}, {"order": "spins opposed in all of the Np–Np pairs at 6.05 Å, 2/3 at 6.15 Å and none at 7.02 Å", "energy_meV_per_magnetic_atom": 2.5}]}, "ground_state": {"method": "r²SCAN", "program": "dft", "energy_above_hull_meV_per_atom": 0}, "notes_on_the_results": {"notes": ["By their coarse meshes of k-points, the list's energies can be several meV off.", "The magnetic order is undecided, since the lowest states are too close to rank with confidence. One of them has opposed spins and no net moment, and the values are for another.", "This is the lowest state found from eight collinear starts. The list's distances and energies, per Np, are from rougher runs with fewer k-points, on the structure relaxed from parallel spins. With the two compared states relaxed and with the full k-points, the best other state lies 0.9 meV per Np higher. In the rougher runs, an opposed order at +3.6 meV per Np has a gap in r²SCAN that is 0.08 eV wider than parallel spins'. The list leaves out further states, from +3.6 up."]}}